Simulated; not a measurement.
{"formula": "Cu3VS4", "space_group": "P-43m", "property": "the optical frequencies, with the atoms that move in each", "method": {"name": "lattice dynamics at Γ, starting from the crystal as relaxed in optB88-vdW", "program": "VASP 6.6.1", "run_in": "optB88-vdW", "as_run": ["VASP calculated the vibrations at Γ from displacements in optB88-vdW, for the relaxed crystal."], "in_general": "The harmonic frequencies at the zone centre of the primitive cell are calculated in the ground state's own method and magnetic order, for a metal or an insulator. They leave out the longitudinal shift, anharmonicity and the rest of the zone, so they can't show that a crystal is stable. Against 15 or more crystals' measurements, r²SCAN's and HSE06's highest frequency was typically 2 or 3% off, more if soft. Our DFT code gives the force constants, or VASP the forces on displaced atoms, from which our own scripts take them. The scripts impose the crystal's symmetry and the acoustic sum rule, and find the modes."}, "notes": ["VASP calculated the vibrations at Γ from displacements in optB88-vdW, for the relaxed crystal."], "structure": {"cell": {"a": 5.402}, "sites": [["Cu", "3c", 0, 0.5, 0.5], ["V", "1b", 0.5, 0.5, 0.5], ["S", "4e", 0.2618, 0.2618, 0.2618]], "relaxed_in": "optB88-vdW", "starting_structure": "a measured one from the Crystallography Open Database"}, "values": {"lowest_optical_vibration_at_Γ_in_cm⁻¹": 85, "highest_vibration_at_Γ_without_the_longitudinal_shift_in_cm⁻¹": 428}, "notes_on_the_results": {"notes": ["Optical vibrations at Γ in cm⁻¹, each with the element that has the largest share of its kinetic energy: 85 (×3, 84% Cu), 154 (×3, 91% Cu), 203 (×3, 37% Cu), 266 (×3, 84% S), 285 (×3, 81% S), 302 (×2, 100% S), 373 (100% S), 428 (×3, 51% V). In a polar crystal these are the transverse frequencies.", "Each element's frequency in cm⁻¹, if one of its atoms moved in every primitive cell, all in step, with the other atoms held, as a root mean square over sites and directions: Cu 157, V 327 and S 289. The root mean square of all the frequencies at Γ, with the three acoustic ones as zero, is 254 cm⁻¹."]}, "run_times": {"this_calculation": ["VASP, optB88-vdW forces in one displaced cell for Γ phonons, 5 runs (8 atoms, 128 k-points): 58 s to 1.7 min each on 16 vCPUs, summing to 6.9 min."]}}